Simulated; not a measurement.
{"formula": "CsBr4Cl", "space_group": "I4_1/amd", "property": "band gap", "method": {"name": "HSE06, without phonons or spin–orbit coupling, but for the values that name the coupling", "program": "dft", "known_error": "In our tests on 150 semiconductors to which it gave 1 to 4 eV, HSE06 missed the measured gap by 0.3 eV on average, and was up to about 1 eV too narrow in ionic ones."}, "notes": ["Coordinates of k are in the reciprocal axes of the conventional cell."], "structure": {"origin_choice": 2, "cell": {"a": 7.921, "c": 14.158}, "sites": [["Cs", "4a", 0, 0.75, 0.125], ["Br", "16h", 0, 0.0968, 0.6334], ["Cl", "4b", 0, 0.25, 0.375]], "relaxed_in": "r²SCAN+rVV10", "starting_structure": "a calculated one from the Alexandria database"}, "values": {"band_gap_eV": 2.37, "gap_type": "direct", "valence_top_at": "zone-boundary point k = (0.5, 0.5, 0.5)", "conduction_bottom_at": "zone-boundary point k = (0.5, 0.5, 0.5)", "least_direct_gap_eV": 2.37, "band_gap_with_spin_orbit_eV": 2.33}, "ground_state": {"method": "r²SCAN+rVV10", "program": "dft", "energy_above_hull_meV_per_atom": 65, "band_gap_eV": 1.83, "magnetic_order": "none"}, "notes_on_the_results": {"notes": ["The conduction bands are as low at the zone-boundary point k = (0.5, 0.5, 0), to within 0.01 eV.", "The gap with spin–orbit coupling is HSE06's, less the 0.04 eV that the coupling takes from the gap in r²SCAN on this structure."]}, "run_times": {"this_property": ["HSE06 single point with band energies (12 atoms, 3×3×3 k-mesh, bands at 7 k-points): 10 s on 16 vCPUs (AMD EPYC).", "r²SCAN single point, 2 runs (12 atoms): 8 s (3×3×3 k-mesh) and 17 s (5×5×5 k-mesh) on 4 vCPUs (Intel Xeon).", "r²SCAN single point with band energies, 5 runs (12 atoms, 3×3×3 k-mesh): from 7 s (bands at 1 k-point) to 21 s (bands at 41 k-points) on 4 vCPUs (Intel Xeon), summing to 67 s.", "r²SCAN+SOC single point with band energies (12 atoms, 3×3×3 k-mesh, with a search for the band edges over many further k-points): 13 s on 16 vCPUs (Intel Xeon).", "Together these used 12 vCPU-minutes.", "Of these, the runs added for a study of the band edges with spin–orbit coupling (methods run: r²SCAN, r²SCAN+SOC) used 9.6 vCPU-minutes.", "A calculation may also rest on runs that weren't added for it."]}}